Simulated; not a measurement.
{"formula": "KNi2Se3", "space_group": "R-3m", "property": "electric field gradients and quadrupole couplings", "method": {"name": "r²SCAN", "program": "our DFT code", "known_error": "In our tests on 74 crystals, 83 quadrupole couplings of various elements lay typically 10% from the measured ones, and within 25% four times in five, though small ones can be far off."}, "notes": ["The gradients are for atoms at rest. Vzz is the tensor's principal value of largest size. A coupling is the size of eQVzz/h, for the isotope's tabulated quadrupole moment Q (Stone, IAEA, INDC(NDS)-0833, 2021). A site's number counts its element's sites in the structure's order."], "caution": "Some of these results are doubtful; see the notes after them.", "structure": {"cell": {"a": 6.968, "c": 19.649}, "sites": [["K", "6c", 0, 0, 0.1986], ["Ni", "3a", 0, 0, 0], ["Ni", "9e", 0.5, 0, 0], ["Se", "18h", 0.1621, 0.8379, 0.6058]], "relaxed_in": "r²SCAN", "starting_structure": "a calculated one, made by putting other elements into a structure from the Materials Project or the Crystallography Open Database and relaxing it with the learned potential PET-OMat"}, "values": {"sites": {"K": {"Vzz_1e21_V_per_m2": -1.17, "asymmetry": 0.0, "Vzz_axis": "along c", "isotope": "39K", "quadrupole_coupling_size_MHz": 1.71, "highest_NQR_line_MHz": 0.854}, "Ni1": {"Vzz_1e21_V_per_m2": 0.33, "asymmetry": 0.0, "isotope": "61Ni", "quadrupole_coupling_size_MHz": 1.3, "highest_NQR_line_MHz": 0.651}, "Ni2": {"Vzz_1e21_V_per_m2": -9.68, "asymmetry": 0.04, "isotope": "61Ni", "quadrupole_coupling_size_MHz": 37.9, "highest_NQR_line_MHz": 19.0}, "Se": {"Vzz_1e21_V_per_m2": -7.57, "asymmetry": 0.54}}}, "ground_state": {"method": "r²SCAN", "program": "our DFT code", "energy_above_hull_meV_per_atom": 4, "magnetic_order": "none"}, "notes_on_the_results": {"notes": ["The gradient at Ni1 and Ni2 is less sure than the known error says. In our repeats of gradients over 0.3 × 10²¹ V/m² that passed our other checks, our DFT code's and VASP's sizes differed by over a quarter at 17 of 48 sites of Ni and 12 of 44 of Ir, against 4% of all others.", "The remaining notes are on the crystal's structure and ground state.", "At its size, the gap in r²SCAN is typically 20 to 40% too narrow, by our tests, and can be under half the real one."]}, "run_times": {"this_property": ["Our DFT code, r²SCAN single point with electric field gradients (12 atoms, 162 k-points): 39 s on 4 vCPUs (Intel Xeon)."]}}